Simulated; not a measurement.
{"material": "amorphous Si₆₅P₁₅Ca₁₀Y₁₀ oxide", "family": "silicate glasses and oxynitrides", "design": {"base": "Si", "second": "Y", "second_percent": 10, "third": "Ca", "third_percent": 10, "fourth": "P", "fourth_percent": 15, "nitrogen": 0}, "nominal_atomic_percent": {"Ca": 3.42, "O": 65.81, "P": 5.13, "Si": 22.22, "Y": 3.42}, "method": "One cell of this glass, which learned potentials quenched from the melt and DFT then relaxed. One cell's values scatter about the glass's. Springs kept the hot anions from pairing. So fast a quench leaves more disorder than a real glass has, and the composition may really crystallise or unmix. VASP then calculated the cells in r²SCAN+rVV10 at one k-point, without spin. A cell counts as relaxed if no force is over 0.15 eV/Å. A learned potential proposes how the ions follow a strain or a field, and directions in which it slides are pinned. That can leave one cell's modulus a fifth too high. The moduli are Voigt's averages, an upper bound. Neighbours are counted within 1.32 times the cation's usual distance to its three nearest anions, and their means are over the cations. The mean bond length averages each kind of bond's median. The formation energy is from the elements' crystals and molecules, whose runs had their own cutoff and k-meshes, with no correction. The electrons' responses are plain r²SCAN's. The spectrum is of independent electrons on a finer mesh, with the empty bands raised by HSE06's shift. Tauc's line is fitted where α is 30,000 to 200,000 per cm, and no gap is given where it ends well below the cells' lowest transitions. The index is at 633 nm, from ε∞ in a finite field, with that spectrum's dispersion.", "check_against_measurements": {"summary": "Against measurements on dense films and bulk glasses of oxides and oxynitrides, this method's mean error, and its root-mean-square error in a change, were: density 1% low and 5% (45 cases); Young's modulus 18% low and 21% (29 cases); index 1% high and 3% (34 cases); dielectric constant κ 3% low and 37% (76 cases); Tauc gap 13% low and 23% (31 cases, and 1 with no value). Over amorphous materials of all sorts, they were 1% high and 2% for 50 bond lengths, and 1% high and 13% for 53 coordination numbers. No formation energy or thermal conductivity was compared.", "properties": {"density": {"bar": "met", "least_change_taken_as_resolved": "12%"}, "Young's modulus": {"bar": "missed, with an error in a change of 21% (23% among films), against a bar of 11% and 64% for predicting no change", "least_change_taken_as_resolved": "26%"}, "refractive index": {"bar": "missed, with an error in a change of 4.1% among films, against a bar of 3.5% and 19% for predicting no change", "least_change_taken_as_resolved": "7%"}, "dielectric constant κ": {"bar": "missed, with an error in a change of 37% (45% among films), against a bar of 15% and 90% for predicting no change", "least_change_taken_as_resolved": "45%"}, "Tauc gap": {"bar": "missed, with an error in a change of 23%, against a bar of 9% and 39% for predicting no change", "least_change_taken_as_resolved": "26%"}, "mean bond length": {"bar": "missed, with an error in a change of 2.7% among films, against a bar of 2% and 22% for predicting no change", "least_change_taken_as_resolved": "4%"}, "mean coordination number": {"bar": "missed, with an error in a change of 13% (15% among films), against a bar of 10% and 69% for predicting no change", "least_change_taken_as_resolved": "17%"}}}, "atoms_in_the_cell": {"Ca": 4, "O": 67, "P": 5, "Si": 23, "Y": 3}, "density_g_per_cm3": 2.661, "youngs_modulus_gpa": 60.524, "mean_coordination": 4.343, "mean_bond_length_angstrom": 1.817, "formation_energy_ev_per_atom": -2.992, "static_dielectric_constant": 5.935, "refractive_index": 1.553, "tauc_gap_ev": 7.173, "bulk_modulus_gpa": 38.831, "shear_modulus_gpa": 24.4, "electronic_dielectric_constant": 2.379, "hse06_gap_between_levels_at_gamma_ev": 6.042, "failures": [], "structure_from_the_learned_potential": {"cubic_cell_side_angstrom": 11.291, "positions_angstrom": {"Ca": [[3.004, 2.466, 3.52], [10.75, 2.432, 8.726], [8.672, 2.712, 0.278], [10.347, 8.859, 3.549]], "O": [[1.163, 9.885, 3.747], [10.372, 4.631, 9.32], [5.696, 7.788, 6.134], [0.151, 5.045, 0.318], [10.375, 6.659, 4.235], [0.939, 7.484, 0.671], [8.548, 2.071, 9.19], [6.455, 1.244, 8.03], [10.234, 8.653, 8.241], [3.148, 11.248, 4.274], [8.209, 9.885, 10.484], [1.925, 3.36, 9.438], [9.442, 4.626, 5.414], [5.686, 9.126, 8.522], [5.779, 5.776, 7.743], [1.111, 1.161, 3.476], [7.103, 0.751, 3.517], [2.309, 0.899, 10.427], [0.072, 5.753, 6.435], [7.044, 5.507, 5.478], [3.557, 7.426, 3.547], [4.345, 10.613, 10.19], [2.357, 5.02, 7.46], [5.345, 2.493, 2.76], [0.116, 2.499, 6.464], [8.409, 0.307, 6.441], [6.018, 10.391, 6.174], [2.055, 5.644, 4.862], [3.804, 4.799, 3.07], [5.341, 6.216, 1.386], [4.485, 5.65, 5.419], [7.85, 9.764, 4.346], [4.597, 3.751, 0.735], [8.028, 10.203, 1.844], [10.234, 6.899, 10.416], [10.309, 9.162, 5.637], [9.851, 8.678, 1.032], [1.557, 1.224, 7.986], [7.384, 7.831, 0.752], [5.022, 8.208, 11.008], [4.19, 1.153, 0.91], [1.322, 9.778, 8.017], [3.731, 9.572, 6.85], [6.463, 3.697, 9.22], [1.095, 0.184, 5.781], [2.053, 7.517, 6.813], [2.791, 5.679, 0.912], [3.267, 8.371, 9.077], [2.794, 10.235, 1.006], [7.523, 3.216, 4.271], [2.631, 2.15, 5.904], [5.567, 9.92, 2.857], [1.611, 3.025, 1.554], [6.352, 6.084, 10.26], [9.224, 6.868, 6.507], [7.724, 3.384, 6.966], [1.765, 5.981, 9.838], [10.436, 11.259, 8.743], [0.166, 9.35, 10.329], [10.325, 3.013, 2.042], [5.374, 2.059, 5.218], [3.998, 1.957, 8.56], [8.031, 9.135, 6.982], [6.698, 1.999, 0.498], [11.092, 2.301, 11.094], [4.099, 4.91, 9.483], [8.937, 4.944, 0.111]], "P": [[10.137, 5.333, 10.614], [10.112, 6.012, 5.546], [0.2, 2.862, 1.143], [1.586, 11.262, 4.247], [1.315, 1.628, 6.466]], "Si": [[8.29, 9.187, 0.605], [10.937, 8.149, 11.233], [9.538, 8.475, 6.802], [7.02, 10.478, 3.087], [7.706, 10.335, 5.866], [6.072, 7.071, 0.213], [2.52, 8.784, 7.692], [7.261, 2.603, 8.33], [3.498, 5.99, 4.18], [1.676, 5.997, 6.386], [2.564, 1.868, 9.167], [1.471, 6.046, 0.136], [5.775, 6.167, 6.2], [6.365, 2.107, 3.979], [4.174, 5.098, 1.495], [5.309, 2.312, 1.114], [11.188, 9.857, 8.805], [3.379, 0.046, 0.034], [5.676, 5.085, 9.19], [7.884, 4.121, 5.553], [2.561, 4.811, 9.042], [4.576, 9.086, 9.748], [5.328, 9.116, 6.929]], "Y": [[8.223, 11.138, 8.679], [4.598, 0.954, 6.778], [3.494, 9.458, 2.868]]}}, "structure_relaxed_by_dft": {"cubic_cell_side_angstrom": 11.28, "positions_angstrom": {"Ca": [[3.01, 2.449, 3.511], [10.727, 2.44, 8.706], [8.671, 2.678, 0.3], [10.388, 8.827, 3.541]], "O": [[1.181, 9.868, 3.771], [10.386, 4.642, 9.285], [5.702, 7.796, 6.116], [0.146, 5.037, 0.305], [10.399, 6.644, 4.24], [0.931, 7.476, 0.689], [8.536, 2.077, 9.19], [6.444, 1.243, 8.027], [10.241, 8.635, 8.227], [3.156, 11.241, 4.287], [8.205, 9.862, 10.463], [1.921, 3.369, 9.452], [9.439, 4.625, 5.411], [5.687, 9.136, 8.512], [5.762, 5.79, 7.732], [1.116, 1.146, 3.477], [7.091, 0.747, 3.524], [2.29, 0.895, 10.419], [0.071, 5.748, 6.447], [7.042, 5.508, 5.467], [3.528, 7.407, 3.529], [4.323, 10.599, 10.187], [2.364, 5.01, 7.457], [5.351, 2.491, 2.739], [0.093, 2.487, 6.445], [8.417, 0.321, 6.432], [6.025, 10.399, 6.162], [2.046, 5.621, 4.859], [3.802, 4.779, 3.066], [5.338, 6.198, 1.384], [4.477, 5.655, 5.41], [7.839, 9.75, 4.34], [4.589, 3.737, 0.719], [7.996, 10.206, 1.83], [10.21, 6.887, 10.424], [10.296, 9.159, 5.623], [9.837, 8.681, 1.041], [1.535, 1.246, 7.984], [7.384, 7.817, 0.77], [5.027, 8.205, 11.003], [4.172, 1.146, 0.913], [1.329, 9.777, 8.016], [3.731, 9.574, 6.839], [6.443, 3.702, 9.202], [1.1, 0.188, 5.785], [2.058, 7.513, 6.791], [2.779, 5.656, 0.916], [3.278, 8.351, 9.056], [2.766, 10.221, 1.018], [7.522, 3.216, 4.256], [2.613, 2.159, 5.902], [5.548, 9.906, 2.87], [1.617, 3.009, 1.551], [6.359, 6.089, 10.248], [9.216, 6.864, 6.492], [7.715, 3.38, 6.955], [1.761, 6.0, 9.827], [10.419, 11.249, 8.74], [0.165, 9.336, 10.323], [10.328, 2.997, 2.054], [5.355, 2.077, 5.203], [3.98, 1.958, 8.55], [8.032, 9.138, 6.979], [6.687, 1.977, 0.469], [11.081, 2.296, 11.09], [4.095, 4.923, 9.488], [8.93, 4.896, 0.07]], "P": [[10.133, 5.316, 10.588], [10.113, 6.004, 5.546], [0.208, 2.845, 1.151], [1.596, 11.248, 4.259], [1.301, 1.635, 6.462]], "Si": [[8.278, 9.179, 0.606], [10.919, 8.139, 11.23], [9.532, 8.467, 6.793], [7.005, 10.466, 3.087], [7.715, 10.336, 5.855], [6.073, 7.062, 0.22], [2.522, 8.778, 7.677], [7.249, 2.608, 8.324], [3.485, 5.972, 4.17], [1.675, 5.986, 6.384], [2.547, 1.874, 9.168], [1.465, 6.041, 0.139], [5.773, 6.174, 6.187], [6.358, 2.113, 3.968], [4.168, 5.08, 1.489], [5.3, 2.298, 1.095], [11.179, 9.849, 8.8], [3.356, 0.04, 0.042], [5.669, 5.098, 9.179], [7.882, 4.12, 5.542], [2.558, 4.818, 9.043], [4.575, 9.078, 9.74], [5.333, 9.123, 6.915]], "Y": [[8.206, 11.129, 8.672], [4.596, 0.966, 6.769], [3.484, 9.439, 2.87]]}}, "run_times": ["melt and quench on the learned potential PET-MAD-S 1.6 (with VASP's single points, to correct its pressure), 6 runs (97 to 103 atoms): 5,949 to 8,069 s each on 4 vCPUs (AMD EPYC).", "r²SCAN+rVV10 relaxation in VASP, 6 runs (97 to 103 atoms): 403 to 2,114 s each on 16 vCPUs (AMD EPYC).", "r²SCAN response to a field in VASP, 4 runs (97 to 103 atoms): 1,231 to 2,361 s each on 16 vCPUs (AMD EPYC).", "r²SCAN+rVV10 force constants in VASP, 4 runs (97 to 103 atoms): 537 to 1,194 s each on 16 vCPUs (AMD EPYC, Intel Xeon).", "r²SCAN+rVV10 elastic constants in VASP, 6 runs (97 to 103 atoms): 746 to 1,258 s each on 16 vCPUs (AMD EPYC, Intel Xeon).", "HSE06 levels in VASP, 4 runs (97 to 103 atoms): 169 to 257 s each on 16 vCPUs (AMD EPYC, Intel Xeon).", "r²SCAN optical spectrum in VASP, 4 runs (97 to 103 atoms): 485 to 835 s each on 16 vCPUs (AMD EPYC).", "r²SCAN response to a field in VASP (again, by damped steps, as the Born charges had missed their sum rule), 2 runs (97 to 102 atoms): 2,901 to 3,381 s each on 16 vCPUs (AMD EPYC)."]}